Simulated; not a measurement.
{"step": "NO* → N* + O*", "face": "NiAl(100)", "about": "Part of a network of reactions for the thermal atomic layer deposition of NiAl on itself. The slab was cut from the crystal at rev-vdW-DF2's lattice (a = 2.881 Å), and is 8.6 Å thick, with its lowest 57% of atoms held and Al outermost. In rev-vdW-DF2 its surface energy is 26% above that of the lowest face that was tried, (110), at chemical potentials midway between those of the film's equilibria with its two neighbouring solids. In rev-vdW-DF2's tests of this slab with Cl, CO and an adatom, a finer k-mesh than the energies' moved an energy of adsorption by up to 0.02 eV (1.4%), a wider cell (where the site was the same) by 0.007 eV (0.4%), and more held layers by 0.03 eV (1.9%), where the percentages are of those energies' mean size.", "method": "Plane-wave PAW DFT in our DFT code. rev-vdW-DF2 made the structures and vibrations, from starts that learned potentials proposed, and r²SCAN+rVV10, optB88-vdW and RPBE are single points on those structures. optB88-vdW is close kin to rev-vdW-DF2, so their agreement shows little, and RPBE has no dispersion, so it binds large fragments too weakly. A star marks what is adsorbed. Each fragment is alone in its cell on a clean face, where a film that grows is crowded and rough. Energies are electronic, with no zero-point energy unless they say so. The slab is Al48Ni36, with its lowest 48 atoms held, in a cell of 1.00 nm² by 22.5 Å, with a dipole correction. Its k-mesh is 2×2 shifted for structures and 3×3 shifted for energies, which are extrapolated from a Gaussian smearing of 0.2 eV. Each energy had a search for lower electronic states. rev-vdW-DF2's also tested for a magnet, and the other methods have spin only where it found one. Wavenumbers are with the slab held still, so by the reduced mass the stretch of a bond to one of its atoms is too low, by up to about half where that atom is much the lighter. Reactants and products are each at their lowest found, and apart, from runs that aren't among those timed here. Atoms count as bonded within 1.22 times the sum of their covalent radii plus 0.1 Å, and hollows of different stacking aren't told apart.", "search": "The learned potential PET-MAD began 18 scans and 40 guesses with the bonds half made, and refined the lowest, which it also tried at 24 other places. Another learned potential climbed from 32 copies of the lowest tops. DFT tried 3 of the lowest paths, and a lower one may exist. Moves between sites and conformers are taken to be faster than the step. One calculator jumped between all these structures, which is the likely cause of any warning on its trajectory's energy.", "known_errors": ["Against 15 barriers of small molecules on Ru, Rh, Ir and NiAl, derived from measurements (three are those of functionals that match molecular beams, one of them RPBE), the mean absolute error was 0.41 eV (46% of the mean size) in rev-vdW-DF2, 0.50 (55%) in r²SCAN+rVV10, 0.35 (39%) in optB88-vdW and 0.16 (18%) in RPBE. On average rev-vdW-DF2 put the 7 from the gas 0.56 eV (77%) too low, the 5 splittings on the surface 0.29 eV (31%) too low and the 3 recombinations 0.28 eV (22%) too high. In rev-vdW-DF2, 29 differences between them of over 0.2 eV (0.87 on average) were 58% off, and 86% had the right sign. So rev-vdW-DF2 missed our pass mark (0.2 eV and 25%, with differences under 50% off and 85% right in sign). RPBE met it. Trends between faces are barely tested. No measured case had a halogen, a precursor or a large ligand, or was on Mo or a silicide.", "A random 162 steps were searched again on PET-MAD alone, about three times as hard and from another seed. In rev-vdW-DF2 its top was over 0.1 eV lower (about 14% of a typical barrier) in 24, and that much higher in 11. Only 10 of the lower ones were converged saddles that lead to the products, and those were at most 0.5 eV lower.", "As a test of the program alone, VASP made r²SCAN+rVV10 single points on the same structures for 1099 steps of smaller fragments without spin. Its barriers differed from our DFT code's by a mean 0.004 eV (0.6% of their mean size), and by at most 0.03."], "outcome": "The top is a saddle that was converged on DFT's forces, with a negative curvature along its mode. DFT relaxations from its two sides gave the structures before and after it. Those could stop at 0.05 eV/Å, so either may be a shelf and no true minimum.", "top_above_the_reactants_eV": {"rev-vdW-DF2": 0.03, "r²SCAN+rVV10": 0.05, "optB88-vdW": 0.01, "RPBE": 0.04, "range": "0.04 eV, of values near zero (0.04 eV without RPBE)"}, "reaction_energy_eV": {"rev-vdW-DF2": -2.72, "r²SCAN+rVV10": -2.88, "optB88-vdW": -2.79, "RPBE": -2.63, "range": "0.25 eV, 9% of their mean size (0.16 eV without RPBE)", "signs": "agree"}, "rates": {"about": "By transition-state theory, at kT/h over the highest in free energy of the top and the two sides, with no tunnelling, diffusion or count of equivalent paths. Where two fragments meet, a constant is per site, and is to be multiplied by both coverages. The adsorbate's atoms vibrate harmonically on a rigid slab, with imaginary modes and those under 50 cm⁻¹ raised to that, which understates the entropy of what is loosely bound.", "°C": [200, 300, 400], "forward": {"rev-vdW-DF2_zero_point_change_to_the_top_eV": -0.03, "rev-vdW-DF2_prefactor_over_the_top_at_300_°C_per_s": "8.0e+12", "log10_rate_constant_per_s": {"rev-vdW-DF2": [12.8, 12.8, 12.9], "r²SCAN+rVV10": [12.6, 12.7, 12.7], "optB88-vdW": [13.0, 13.1, 13.1], "RPBE": [12.8, 12.8, 12.9], "range": [0.4, 0.4, 0.4], "range_without_RPBE": [0.4, 0.4, 0.4]}}, "backward": {"rev-vdW-DF2_zero_point_change_to_the_top_eV": -0.02, "rev-vdW-DF2_prefactor_over_the_top_at_300_°C_per_s": "6.4e+12", "log10_rate_constant_per_s": {"rev-vdW-DF2": [-16.3, -11.2, -7.6], "r²SCAN+rVV10": [-18.3, -12.8, -9.0], "optB88-vdW": [-16.8, -11.5, -7.9], "RPBE": [-15.4, -10.4, -6.9], "range": [2.9, 2.4, 2.1], "range_without_RPBE": [2.0, 1.6, 1.4]}}}, "in_rev-vdW-DF2": {"apart": {"NO*": "N to 2 Al; O to 2 Al", "N*": "N to 4 Al and 1 Ni", "O*": "O to 2 Al"}, "along_the_path": {"before": {"eV_against_the_top_on_the_structures_mesh": -0.03, "parting_N1–O2_Å": 1.59, "bonded": "N to 2 Al; O to 2 Al"}, "top": {"eV_against_the_top_on_the_structures_mesh": 0.0, "parting_N1–O2_Å": 1.77, "bonded": "N to 2 Al; O to 2 Al"}, "after": {"eV_against_the_top_on_the_structures_mesh": -2.35, "parting_N1–O2_Å": 2.74, "bonded": "N to 4 Al and 1 Ni; O to 3 Al"}}, "at_the_top": {"bonds_to_the_slab_Å": {"N1–Al(s)": [1.89, 1.89], "O2–Al(s)": [1.87, 1.87]}, "bader_charge_e": -2.62, "bader_charges_e": {"N1": -1.37, "O2": -1.25}, "work_function_eV": {"clean": 4.22, "with_it": 4.48}, "largest_move_of_a_slab_atom_Å": 0.3, "wavenumbers_cm-1": "400i 209 401 424 436 570", "structure_Å": "N1 0.00 0.00 1.17; O2 -1.47 0.98 1.21; Al(s) 1.25 0.82 0.03; Al(s) -0.27 -1.47 0.03; Al(s) -2.65 0.15 0.03; Al(s) -1.16 2.39 0.03"}}, "run_times": ["a search for a fragment's poses with the learned potential PET-MAD (86 atoms): 105 s on 16 vCPUs (Intel Xeon).", "a search for a step's saddles with the learned potential PET-MAD (86 atoms): 2,060 s on 16 vCPUs (Intel Xeon).", "rev-vdW-DF2 search for a saddle and its ends in our DFT code, with the learned potential PET-MAD choosing the steps, 2 runs (86 atoms): 702 to 917 s each on 16 vCPUs (AMD EPYC, Intel Xeon).", "rev-vdW-DF2 relaxation of a slab in our DFT code (84 atoms): 53 s on 16 vCPUs (Intel Xeon).", "rev-vdW-DF2 single point on a slab in our DFT code, with a search for lower electronic states, 3 runs (84 to 86 atoms): 33 to 204 s each on 16 vCPUs (AMD EPYC, Intel Xeon).", "r²SCAN+rVV10 single point on a slab in our DFT code, with a search for lower electronic states, 2 runs (84 to 86 atoms): 131 to 134 s each on 16 vCPUs (AMD EPYC).", "optB88-vdW single point on a slab in our DFT code, with a search for lower electronic states, 2 runs (84 to 86 atoms): 33 to 44 s each on 16 vCPUs (AMD EPYC).", "RPBE single point on a slab in our DFT code, with a search for lower electronic states, 2 runs (84 to 86 atoms): 25 to 95 s each on 16 vCPUs (AMD EPYC, Intel Xeon).", "searches for saddles and their ends with a learned potential, and not DFT (86 atoms): 21 s on one shared H100.", "rev-vdW-DF2 force constants of an adsorbate by finite differences in our DFT code (86 atoms): 351 s on 16 vCPUs (Intel Xeon)."]}